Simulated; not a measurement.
{"formula": "KNaS", "space_group": "Pnma", "property": "electric field gradients and quadrupole couplings", "method": {"name": "r²SCAN", "program": "dft", "known_error": "In our tests on 74 crystals, 83 quadrupole couplings of various elements lay typically 10% from the measured ones, and within 25% four times in five, though small ones can be far off."}, "notes": ["The gradients are for atoms at rest. Vzz is the tensor's principal value of largest size. A coupling is the size of eQVzz/h, for the isotope's tabulated quadrupole moment Q (Stone, IAEA, INDC(NDS)-0833, 2021).", "The remaining notes are on the crystal's structure and ground state.", "The gap in r²SCAN is typically 20 to 30% too narrow, by our tests."], "values": {"sites": {"K": {"Vzz_1e21_V_per_m2": 1.29, "asymmetry": 0.23, "isotope": "39K", "quadrupole_coupling_size_MHz": 1.88, "highest_NQR_line_MHz": 0.947}, "Na": {"Vzz_1e21_V_per_m2": 0.24, "asymmetry": 0.02, "Vzz_axis": "towards a neighbouring S", "isotope": "23Na", "quadrupole_coupling_size_MHz": 0.594, "highest_NQR_line_MHz": 0.297}, "S": {"Vzz_1e21_V_per_m2": 0.99, "asymmetry": 0.53, "isotope": "33S", "quadrupole_coupling_size_MHz": 1.67, "highest_NQR_line_MHz": 0.872}}}, "structure": {"cell": {"a": 7.783, "b": 4.632, "c": 8.297}, "sites": [["K", "4c", 0.0121, 0.25, 0.1845], ["Na", "4c", 0.146, 0.25, 0.5757], ["S", "4c", 0.282, 0.25, 0.8953]], "relaxed_in": "r²SCAN", "starting_structure": "a calculated one from the Materials Project"}, "ground_state": {"method": "r²SCAN", "program": "dft", "energy_above_hull_meV_per_atom": 0, "magnetic_order": "none"}, "notes_on_the_results": {"notes": ["Among the atoms of Na, Vzz lies along 2 different directions."]}, "run_times": {"this_property": ["r²SCAN single point with electric field gradients (12 atoms, 128 k-points): 6 s on 4 vCPUs (AMD EPYC)."]}}